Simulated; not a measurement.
{"formula": "YZr4O9", "space_group": "P1", "property": "surface energy and band edges", "of": {"face": "(0 0 1)", "terminations": ["half a plane of YO, with O at 0.70 Å, Zr at 1.22 Å and 2 O at 1.64 Å beneath it as cut", "half a plane of YO, with O at 0.70 Å, Zr at 1.22 Å and O at 1.63 Å beneath it as cut"]}, "method": {"name": "r²SCAN on a slab", "program": "dft"}, "notes": ["The cut leaves half of one plane on each side, and a face that ends in a whole plane can have very different values.", "The cut breaks 10.2 Y–O (2.23 to 2.41 Å) and 10.2 Zr–O (2.07 to 2.28 Å) bonds per nm², for the two new faces together.", "The slab's two sides differ, so its energy and stress are their means, and any pair of numbers is in the order of the terminations.", "The slab is bare and stoichiometric. A learned potential (PET-OMat) chose its cut.", "The remaining notes are on the crystal's structure and ground state.", "r²SCAN can choose the wrong magnetic order, or give one to a crystal that really has none."], "caution": "Some of these results are doubtful; see the notes after them.", "values": {"mean_surface_energy_J_per_m2": null, "ionisation_energy_eV": null, "electron_affinity_eV": null}, "structure": {"cell": {"a": 5.193, "b": 6.144, "c": 6.252, "alpha": 80.55, "beta": 69.04, "gamma": 67.4}, "sites": [["Y", "1a", 0, 0, 0], ["Zr", "1a", 0.2536, 0.4237, 0.2126], ["Zr", "1a", 0.3607, 0.8475, 0.4292], ["Zr", "1a", 0.6423, 0.2449, 0.5503], ["Zr", "1a", 0.7587, 0.6566, 0.7957], ["O", "1a", 0.0544, 0.1662, 0.2788], ["O", "1a", 0.2235, 0.4902, 0.548], ["O", "1a", 0.3895, 0.7348, 0.1248], ["O", "1a", 0.4248, 0.9717, 0.7242], ["O", "1a", 0.5731, 0.0855, 0.2925], ["O", "1a", 0.6477, 0.3435, 0.8847], ["O", "1a", 0.7289, 0.5792, 0.4826], ["O", "1a", 0.9488, 0.935, 0.6652], ["O", "1a", 0.9968, 0.6279, 0.0086]], "relaxed_in": "r²SCAN", "starting_structure": "a calculated one from the Materials Project", "slab": {"atoms": 84, "thickness_A": 17.5, "surface_cell": {"a": 6.34, "b": 9.45, "gamma": 100.4}}}, "ground_state": {"method": "r²SCAN", "program": "dft", "energy_above_hull_meV_per_atom": 83, "magnetic_order": "ferromagnetic", "kind_of_order_is_decided_in_this_method": false}, "notes_on_the_results": {"notes": ["As cut, the slab has an electric field inside, from a polar cut or from charge that passes between its sides, and it wasn't relaxed. Another termination of this face needn't have one. Such a field tilts a slab's levels, and makes its energy depend on its thickness. So its figures are unreliable, and none is given as a value.", "The remaining notes are on the crystal's structure and ground state.", "The magnetic order is undecided, since the lowest states are too close to rank with confidence.", "The gap depends on the order: in r²SCAN and on the same k-points, another state, with opposed spins and no net moment, has a gap that is 0.12 eV wider.", "In r²SCAN, a gap as narrow as this crystal's is often half the real one, or less."], "on_the_method": {"known_error": "None applies, since it gives no value."}}, "run_times": {"this_property": ["The learned potential PET-OMat, first guess at the structure, which DFT may not use (14 atoms): 11 s on 4 vCPUs (AMD EPYC).", "The learned potential PET-OMat, screening and relaxations of candidate slabs, 3 runs (at most 96 atoms): from 75 s (1 face) to 5.7 min (20 faces) on 16 vCPUs (Intel Xeon), summing to 9.3 min.", "r²SCAN single point, 6 runs (spin-polarised): from 4 s (28 atoms, 90 k-points) to 12 s (28 atoms, 648 k-points) on one H100 GPU, summing to 48 s.", "r²SCAN single point (14 atoms, 165 k-points, spin-polarised): 28 s on 4 vCPUs (AMD EPYC 9R45).", "r²SCAN single point, 3 runs (84 atoms, 54 k-points, spin-polarised, cell with vacuum): 6.9 to 8.9 min each on 32 vCPUs (AMD EPYC), summing to 23 min.", "r²SCAN single point, 3 runs (84 atoms, 15 k-points, spin-polarised, cell with vacuum): 3.6 to 9.3 min each on 16 vCPUs (AMD EPYC), summing to 18 min.", "r²SCAN relaxation in a fixed cell, 4 runs (spin-polarised, cell with vacuum): from 3.1 min (56 atoms, 12 k-points, 8 steps) to 5.9 min (84 atoms, 12 k-points, 8 steps) on 16 vCPUs, summing to 17 min.", "r²SCAN relaxation in a fixed cell, 6 runs (spin-polarised, cell with vacuum): from 76 s (28 atoms, 20 k-points, 7 steps) to 8.9 min (126 atoms, 8 k-points, 8 steps) on 16 vCPUs (AMD EPYC), summing to 29 min.", "r²SCAN single point, 16 runs (spin-polarised): from 14 s (14 atoms, 190 k-points) to 8.6 min (84 atoms, 54 k-points, cell with vacuum) on 16 vCPUs (AMD EPYC), summing to 43 min.", "r²SCAN single point (126 atoms, 36 k-points, spin-polarised, cell with vacuum): 11 min on 32 vCPUs (AMD EPYC).", "r²SCAN single point with band energies, 3 runs (bands at 17 k-points, spin-polarised, cell with vacuum): from 4.1 min (84 atoms, 15 k-points) to 8.4 min (126 atoms, 10 k-points) on 16 vCPUs (AMD EPYC), summing to 21 min.", "HSE06 single point with band energies (14 atoms, 48 k-points, bands at 6 k-points, spin-polarised): 42 s on 16 vCPUs (AMD EPYC).", "r²SCAN single point with band energies, 2 runs (14 atoms, bands at 1 k-point, spin-polarised): 30 s (48 k-points) and 57 s (126 k-points) on 4 vCPUs (Intel Xeon Platinum 8488C).", "HSE06 single point, 4 runs (spin-polarised, cell with vacuum): from 3.3 min (56 atoms, 6 k-points) to 12 min (84 atoms, 6 k-points) on 16 vCPUs (AMD EPYC), summing to 28 min.", "Together these used 62 vCPU-hours and 48 s of an H100.", "These runs were for 5 cuts of its faces together."]}}